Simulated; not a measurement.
{"step": "SiHCl* → SiH* + Cl*", "face": "NiSi(111)", "about": "Part of a network of reactions for the thermal atomic layer deposition of NiSi on itself. The slab was cut from the crystal at rev-vdW-DF2's lattice (a = 5.156, b = 3.364, c = 5.600 Å), and is 8.2 Å thick, with its lowest 57% of atoms held and Ni and Si outermost. In rev-vdW-DF2 it had the lowest surface energy, by only 1 to 3%, of 39 endings of 9 low-index faces that aren't polar, each in its smallest cell, at chemical potentials midway between those of the film's equilibria with its two neighbouring solids. In rev-vdW-DF2's tests of this slab with Cl, CO and an adatom, a finer k-mesh than the energies' moved an energy of adsorption by up to 0.01 eV (0.8%), a wider cell (where the site was the same) by 0.009 eV (0.7%), and more held layers by 0.03 eV (2.3%), where the percentages are of those energies' mean size.", "method": "Plane-wave PAW DFT in our DFT code. rev-vdW-DF2 made the structures and vibrations, from starts that learned potentials proposed, and r²SCAN+rVV10, optB88-vdW and RPBE are single points on those structures. optB88-vdW is close kin to rev-vdW-DF2, so their agreement shows little, and RPBE has no dispersion, so it binds large fragments too weakly. A star marks what is adsorbed. Each fragment is alone in its cell on a clean face, where a film that grows is crowded and rough. Energies are electronic, with no zero-point energy unless they say so. The slab is Ni42Si48, with its lowest 51 atoms held, in a cell of 1.16 nm² by 25 Å, with a dipole correction. Its k-mesh is 2×2 shifted for structures and 3×3 shifted for energies, which are extrapolated from a Gaussian smearing of 0.2 eV. Each energy had a search for lower electronic states. rev-vdW-DF2's also tested for a magnet, and the other methods have spin only where it found one. Wavenumbers are with the slab held still, so by the reduced mass the stretch of a bond to one of its atoms is too low, by up to about half where that atom is much the lighter. Reactants and products are each at their lowest found, and apart, from runs that aren't among those timed here. Atoms count as bonded within 1.22 times the sum of their covalent radii plus 0.1 Å, and hollows of different stacking aren't told apart.", "search": "The learned potential PET-MAD began 18 scans and 40 guesses with the bonds half made, and refined the lowest, which it also tried at 24 other places. Another learned potential climbed from 32 copies of the lowest tops. DFT tried 2 of the lowest paths, and a lower one may exist. Moves between sites and conformers are taken to be faster than the step. One calculator jumped between all these structures, which is the likely cause of any warning on its trajectory's energy.", "known_errors": ["Against 15 barriers of small molecules on Ru, Rh, Ir and NiAl, derived from measurements (three are those of functionals that match molecular beams, one of them RPBE), the mean absolute error was 0.41 eV (46% of the mean size) in rev-vdW-DF2, 0.50 (55%) in r²SCAN+rVV10, 0.35 (39%) in optB88-vdW and 0.16 (18%) in RPBE. On average rev-vdW-DF2 put the 7 from the gas 0.56 eV (77%) too low, the 5 splittings on the surface 0.29 eV (31%) too low and the 3 recombinations 0.28 eV (22%) too high. In rev-vdW-DF2, 29 differences between them of over 0.2 eV (0.87 on average) were 58% off, and 86% had the right sign. So rev-vdW-DF2 missed our pass mark (0.2 eV and 25%, with differences under 50% off and 85% right in sign). RPBE met it. Trends between faces are barely tested. No measured case had a halogen, a precursor or a large ligand, or was on Mo or a silicide.", "A random 162 steps were searched again on PET-MAD alone, about three times as hard and from another seed. In rev-vdW-DF2 its top was over 0.1 eV lower (about 14% of a typical barrier) in 24, and that much higher in 11. Only 10 of the lower ones were converged saddles that lead to the products, and those were at most 0.5 eV lower.", "As a test of the program alone, VASP made r²SCAN+rVV10 single points on the same structures for 1099 steps of smaller fragments without spin. Its barriers differed from our DFT code's by a mean 0.004 eV (0.6% of their mean size), and by at most 0.03."], "outcome": "The top is a saddle that was converged on DFT's forces, with a negative curvature along its mode. DFT relaxations from its two sides gave the structures before and after it. Those could stop at 0.05 eV/Å, so either may be a shelf and no true minimum.", "top_above_the_reactants_eV": {"rev-vdW-DF2": 0.26, "r²SCAN+rVV10": 0.24, "optB88-vdW": 0.36, "RPBE": 0.48, "range": "0.24 eV, 72% of their mean size (0.12 eV without RPBE)"}, "reaction_energy_eV": {"rev-vdW-DF2": -0.93, "r²SCAN+rVV10": -1.16, "optB88-vdW": -0.83, "RPBE": -0.81, "range": "0.35 eV, 38% of their mean size (0.33 eV without RPBE)", "signs": "agree"}, "rates": {"about": "By transition-state theory, at kT/h over the highest in free energy of the top and the two sides, with no tunnelling, diffusion or count of equivalent paths. Where two fragments meet, a constant is per site, and is to be multiplied by both coverages. The adsorbate's atoms vibrate harmonically on a rigid slab, with imaginary modes and those under 50 cm⁻¹ raised to that, which understates the entropy of what is loosely bound.", "°C": [200, 300, 400], "forward": {"rev-vdW-DF2_zero_point_change_to_the_top_eV": -0.02, "rev-vdW-DF2_prefactor_over_the_top_at_300_°C_per_s": "1.3e+12", "log10_rate_constant_per_s": {"rev-vdW-DF2": [9.5, 10.0, 10.3], "r²SCAN+rVV10": [9.7, 10.2, 10.5], "optB88-vdW": [8.5, 9.1, 9.6], "RPBE": [7.2, 8.0, 8.7], "range": [2.5, 2.2, 1.8], "range_without_RPBE": [1.2, 1.1, 0.9]}}, "backward": {"rev-vdW-DF2_zero_point_change_to_the_top_eV": 0.0, "rev-vdW-DF2_prefactor_over_the_top_at_300_°C_per_s": "2.8e+12", "log10_rate_constant_per_s": {"rev-vdW-DF2": [-0.2, 2.0, 3.6], "r²SCAN+rVV10": [-2.5, 0.2, 2.0], "optB88-vdW": [-0.2, 2.0, 3.6], "RPBE": [-1.3, 1.1, 2.8], "range": [2.3, 1.8, 1.6], "range_without_RPBE": [2.3, 1.8, 1.6]}}}, "in_rev-vdW-DF2": {"apart": {"SiHCl*": "Si to 2 Si", "Cl*": "Cl to 1 Si", "SiH*": "Si to 2 Ni and 3 Si"}, "along_the_path": {"before": {"eV_against_the_top_on_the_structures_mesh": -0.12, "parting_Si1–Cl3_Å": 2.12, "bonded": "Si to 1 Ni and 3 Si"}, "top": {"eV_against_the_top_on_the_structures_mesh": 0.0, "parting_Si1–Cl3_Å": 2.39, "bonded": "Si to 1 Ni and 3 Si; Cl to 1 Si"}, "after": {"eV_against_the_top_on_the_structures_mesh": -0.86, "parting_Si1–Cl3_Å": 4.08, "bonded": "Si to 1 Ni and 3 Si; Cl to 1 Si"}}, "at_the_top": {"bonds_to_the_slab_Å": {"Si1–Si(s)": [2.34, 2.51, 2.58], "Si1–Ni(s)": [2.36], "Cl3–Si(s)": [2.47]}, "own_bonds_Å": {"Si1–H2": 1.5, "Si1–Cl3": 2.39}, "bader_charge_e": -0.25, "bader_charges_e": {"Si1": 1.0, "H2": -0.6, "Cl3": -0.65}, "work_function_eV": {"clean": 4.92, "with_it": 4.98}, "d_band_centre_of_the_bonded_atoms_when_clean_eV": -1.9, "largest_move_of_a_slab_atom_Å": 0.63, "wavenumbers_cm-1": "37i 97 138 247 262 300 529 640 2104", "structure_Å": "Si1 0.00 0.00 0.98; H2 -0.24 -0.76 2.24; Cl3 0.83 1.97 2.04; Si(s) -1.14 -1.54 -0.65; Ni(s) -1.72 0.85 -0.40; Si(s) 0.34 2.17 -0.37; Si(s) 1.95 -0.46 -0.24"}}, "run_times": ["a search for a fragment's poses with the learned potential PET-MAD (93 atoms): 258 s on 16 vCPUs (AMD EPYC).", "a search for a step's saddles with the learned potential PET-MAD (93 atoms): 918 s on 16 vCPUs (AMD EPYC).", "rev-vdW-DF2 search for a saddle and its ends in our DFT code, with the learned potential PET-MAD choosing the steps (93 atoms): 703 s on 16 vCPUs (AMD EPYC).", "rev-vdW-DF2 relaxation of a slab in our DFT code (90 atoms): 40 s on 16 vCPUs (AMD EPYC).", "rev-vdW-DF2 single point on a slab in our DFT code, with a search for lower electronic states, 3 runs (90 to 93 atoms): 27 to 403 s each on 16 vCPUs (AMD EPYC).", "r²SCAN+rVV10 single point on a slab in our DFT code, with a search for lower electronic states, 2 runs (90 to 93 atoms): 126 to 199 s each on 16 vCPUs (AMD EPYC).", "optB88-vdW single point on a slab in our DFT code, with a search for lower electronic states, 2 runs (90 to 93 atoms): 44 to 67 s each on 16 vCPUs (AMD EPYC).", "RPBE single point on a slab in our DFT code, with a search for lower electronic states, 2 runs (90 to 93 atoms): 29 to 62 s each on 16 vCPUs (AMD EPYC).", "searches for saddles and their ends with a learned potential, and not DFT (93 atoms): 7 s on one shared H100.", "rev-vdW-DF2 force constants of an adsorbate by finite differences in our DFT code (93 atoms): 265 s on 16 vCPUs (AMD EPYC)."]}